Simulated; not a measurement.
{"formula": "Fe2CoGa", "space_group": "F-43m", "property": "plasma frequency and Fermi velocity", "method": {"name": "r²SCAN", "program": "The DFT code and BoltzTraP2 26.3.1", "known_error": "In our tests on 28 metals, its plasma frequencies missed the measured ones by 13% in the median and were mostly too high, most of all in the magnets Fe and FeSn, at 1.7 and 2.6 times the measured."}, "notes": ["BoltzTraP2 interpolated the bands from 145 irreducible k-points. The sums over the Fermi surface are at 300 K, without spin–orbit coupling. The plasma frequency is Drude's, unscreened. All electrons are taken to have one mean free path λ, which isn't calculated. Correlations that make electrons heavier are left out.", "These are the figures of the magnetic order that is given, and can change much with that order.", "The remaining notes are on the crystal's structure and ground state.", "r²SCAN puts the magnetic metals Cr, Fe and Co too low in energy beside many of their compounds, so one that has been made can seem unstable, most of all where that element is among its competing phases.", "r²SCAN can give a metal moments that are too large, or that the real one lacks, and can choose the wrong order."], "structure": {"cell": {"a": 5.728}, "sites": [["Fe", "4a", 0, 0, 0], ["Fe", "4c", 0.25, 0.25, 0.25], ["Co", "4b", 0.5, 0.5, 0.5], ["Ga", "4d", 0.75, 0.75, 0.75]], "relaxed_in": "r²SCAN", "starting_structure": "a calculated one from the Materials Project"}, "values": {"plasma_frequency_eV": 6.43, "rms_fermi_velocity_1e5_m_per_s": 5.23, "resistivity_times_mean_free_path_1e-16_ohm_m2": 8.25, "spin_polarisation_of_current_percent": 76}, "ground_state": {"method": "r²SCAN", "program": "dft", "energy_above_hull_meV_per_atom": 69, "magnetic_order": "ferromagnetic"}, "notes_on_the_results": {"notes": ["The mean plasma frequency is 6.04 eV for the majority spin and 2.22 eV for the minority spin, which add in squares. In these sums the two spins have 0.17 and 0.51 states per eV and atom, with root-mean-square velocities of 9.83 and 2.08 × 10⁵ m/s. With one relaxation time, the current's spin polarisation is 76%, in favour of the majority spin."]}, "run_times": {"this_property": ["r²SCAN single point with band energies, 3 runs (4 atoms, 17×17×17 k-mesh, spin-polarised): from 23 s (bands at 72 k-points) to 30 s (bands at 320 k-points) on 4 vCPUs (AMD EPYC), summing to 77 s.", "BoltzTraP2, band interpolation and Boltzmann transport, 2 runs (4 atoms, 6 bands): 17 s (72 irreducible k-points) and 19 s (145 irreducible k-points) on 4 vCPUs (AMD EPYC).", "Together these used 7.5 vCPU-minutes."]}}